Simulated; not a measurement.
{"step": "Al(CH3)2Cl* → Al(CH3)Cl* + CH3*", "covered_by": "acac*, 4 in the cell, or 2.4 a nm²", "abbreviations": {"acac": "acetylacetonate, C5H7O2"}, "face": "NiAl(110)", "about": "Part of a network of reactions for the thermal atomic layer deposition of NiAl on itself. The slab was cut from the crystal at rev-vdW-DF2's lattice (a = 2.881 Å), and is 6.2 Å thick, with its lowest 50% of atoms held and Al and Ni outermost. In rev-vdW-DF2 it had the lowest surface energy of 8 endings of 5 low-index faces that aren't polar, each in its smallest cell, at chemical potentials midway between those of the film's equilibria with its two neighbouring solids. In rev-vdW-DF2's tests of this slab with Cl, CO and an adatom, a finer k-mesh than the energies' moved an energy of adsorption by up to 0.02 eV (1.2%), a wider cell (where the site was the same) by 0.01 eV (1.1%), and more held layers by 0.04 eV (2.9%), where the percentages are of those energies' mean size.", "method": "Plane-wave PAW DFT in our DFT code. rev-vdW-DF2 made the structures and vibrations, from starts that learned potentials proposed, and r²SCAN+rVV10, optB88-vdW and RPBE are single points on those structures. optB88-vdW is close kin to rev-vdW-DF2, so their agreement shows little. RPBE has no dispersion, so it binds large fragments too weakly, to the slab and to each other. A star marks what is adsorbed. Energies are electronic, with no zero-point energy unless they say so. PET-MAD ran with D3 dispersion. The slab is Al56Ni56, with its lowest 56 atoms held, in a cell of 1.64 nm² by 25 Å, with a dipole correction. Its k-mesh is 2×2 shifted for structures and 3×3 for energies, which are extrapolated from a Gaussian smearing of 0.2 eV. Each energy had a search for lower electronic states. rev-vdW-DF2's also tested for a magnet, and the other methods have spin only where it found one. In a bond or a structure the slab's atoms are marked (s) and the layer's (l), and z is from the slab's highest atom under the layer alone. Atoms count as bonded within 1.22 times the sum of their covalent radii plus 0.1 Å, and hollows of different stacking aren't told apart. Wavenumbers are with the slab held still, so by the reduced mass the stretch of a bond to one of its atoms is too low, by up to about half where that atom is much the lighter. The layer is held still too, so the stretch of a heavy atom's bond to one of its light atoms can be several times too low. The layer's copies are spectators, and whatever the equation names is added to them. Every structure has that same count, which stay whole on the slab but are arranged anew, and its energy is taken against the layer alone, as its own search arranged it, which needn't be the lowest way. What is added can squeeze the spectators into the rest of a small cell, which can cost more than on a wide face at this coverage. Only a metal atom that is added, bare or in a complex, may bond to spectators, and not if one of its ligands is their like. Any other bond to one counts as another species, and so as another step. Whether such a layer would form, or last at a process's temperature, isn't tested here. Each reactant and product is at its lowest found, in a cell of its own with the whole layer. But Al(CH3)2Cl* was sought by landing the free molecule, so a lower form may lie behind a barrier. A path may pass through such a form, and the values still count from the given one.", "the_layer_alone_in_rev-vdW-DF2": {"copies_by_their_bonds": {"O to 1 Al (×2)": 4}}, "search": "The learned potential PET-MAD began 18 scans and 40 guesses with the bonds half made, tried tops in 64 further arrangements of the spectators, and refined the lowest. Another search began from a low pose of Al(CH3)2Cl* that DFT had relaxed. DFT tried only the lowest few paths, and a lower one may exist. Moves between sites, of the spectators too, are taken to be faster than the step.", "known_errors": ["Against 15 barriers of small molecules on Ru, Rh, Ir and NiAl, derived from measurements (three are those of functionals that match molecular beams, one of them RPBE), the mean absolute error was 0.41 eV (46% of the mean size) in rev-vdW-DF2, 0.50 (55%) in r²SCAN+rVV10, 0.35 (39%) in optB88-vdW and 0.16 (18%) in RPBE. On average rev-vdW-DF2 put the 7 from the gas 0.56 eV (77%) too low, the 5 splittings on the surface 0.29 eV (31%) too low and the 3 recombinations 0.28 eV (22%) too high. In rev-vdW-DF2, 29 differences between them of over 0.2 eV (0.87 on average) were 58% off, and 86% had the right sign. So rev-vdW-DF2 missed our pass mark (0.2 eV and 25%, with differences under 50% off and 85% right in sign). RPBE met it. Trends between faces are barely tested. No measured case had a halogen, a precursor or a large ligand, or was on Mo or a silicide.", "In all 26 whole reactions that were checked against tabulated enthalpies (of metal halides, carbonyls and RuO₄), all four methods put the way from the gaseous precursor to the film too far uphill, by a mean 1.6 to 1.9 eV a molecule (47% to 57% of the mean size). Their spread doesn't show this error, and how it's shared among the steps is unknown.", "That check is of clean faces. Among spectators only two values were checked, water's binding among O on Ru and CO's barrier to burning among O on Rh (with 0.44 of a layer, against the measured 0.5), and the mean absolute error was 0.18 eV (20% of the mean size) in rev-vdW-DF2, 0.33 (37%) in r²SCAN+rVV10, 0.18 (21%) in optB88-vdW and 0.27 (30%) in RPBE. These are too few for a pass.", "A lower arrangement may exist. A fragment that is no step's reactant has seldom had such a start.", "Of 161 random states and tops on covered faces, a search twice as long from another seed found one lower by over 0.1 eV for 29 (18%), by 1.12 eV at most, and only a higher one for 25. It found one for 1 of the 2 that had none.", "In 14 random cases with no spin in the narrower cells, VASP's r²SCAN+rVV10 gave the saddles' heights over their two ends within 0.008 eV of this program's on average (1.0% of their mean size), and 0.04 eV at worst."], "outcome": "The top is a saddle that was converged on DFT's forces, with a negative curvature along its mode. DFT relaxations from its two sides gave the structures before and after it. Those could stop at 0.05 eV/Å, so either may be a shelf and no true minimum.", "top_above_the_reactants_eV": {"covered": {"rev-vdW-DF2": 0.52, "r²SCAN+rVV10": 0.52, "optB88-vdW": 0.56, "RPBE": 0.69, "range": "0.17 eV, 30% of their mean size (0.04 eV without RPBE)"}, "clean": {"rev-vdW-DF2": 0.27, "r²SCAN+rVV10": 0.26, "optB88-vdW": 0.29, "RPBE": 0.32}}, "top_above_the_free_molecule_eV": {"covered": {"rev-vdW-DF2": -0.56, "r²SCAN+rVV10": -0.72, "optB88-vdW": -0.69, "RPBE": 1.27, "range": "1.99 eV, 246% of their mean size (0.16 eV without RPBE)", "signs": "differ, but only by RPBE's"}, "clean": {"rev-vdW-DF2": -0.89, "r²SCAN+rVV10": -1.02, "optB88-vdW": -0.92, "RPBE": 0.06}}, "rise_of_the_top_from_the_clean_face_eV": {"rev-vdW-DF2": 0.32, "r²SCAN+rVV10": 0.3, "optB88-vdW": 0.23, "RPBE": 1.21, "range": "0.98 eV, 190% of their mean size (0.09 eV without RPBE)", "signs": "agree"}, "entrance": "PET-MAD pressed the molecule through the layer onto the slab and lifted it off in several ways, and DFT relaxed only the highest point of the lowest one or two, with the height of its centre held and springs that keep its bonds from stretching far, which can raise it. A point whose layer then moved by over 0.8 Å is passed over, so the easiest way in may be lower. It lay 6.6 Å from the slab, and at -0.11 eV against the free molecule in rev-vdW-DF2. So no clear barrier over the gas was seen, but the potential may hide one further in. The layer moved by up to 0.3 Å in that relaxation, so a point further in may lie higher.", "rates": {"about": "By transition-state theory, at kT/h over the highest in free energy of the top and the two sides, with no tunnelling, diffusion or count of equivalent paths. Where two fragments meet, a constant is per site, and is to be multiplied by both coverages. The adsorbate's atoms vibrate harmonically on a rigid slab, with imaginary modes and those under 50 cm⁻¹ raised to that, which understates the entropy of what is loosely bound. They leave out the layer's own vibrations and the entropy of its arrangements. The products apart have no energy here, so no rise to them is counted.", "°C": [200, 300, 400], "forward": {"rev-vdW-DF2_zero_point_change_to_the_top_eV": -0.02, "rev-vdW-DF2_prefactor_over_the_top_at_300_°C_per_s": "2.2e+12", "log10_rate_constant_per_s": {"rev-vdW-DF2": [6.9, 7.9, 8.6], "r²SCAN+rVV10": [7.0, 7.9, 8.6], "optB88-vdW": [6.6, 7.6, 8.3], "RPBE": [5.1, 6.4, 7.3], "range": [1.9, 1.5, 1.3], "range_without_RPBE": [0.4, 0.3, 0.3]}}, "from_the_gas": {"about": "Of an ideal gas that is trapped at every collision, and then either leaves or takes this step, on 15 sites a nm². It assumes a free way to where the path begins, which may be a ready hole in the layer, so the real chance may be orders of magnitude lower.", "collisions_per_site_and_s_at_10_Pa": [8400.0, 7600.0, 7000.0], "log10_chance_per_collision_if_the_way_in_is_free": {"rev-vdW-DF2": [-0.8, -1.6, -2.1], "r²SCAN+rVV10": [0.0, -0.4, -1.0], "optB88-vdW": [-0.1, -0.5, -1.2], "RPBE": [-20.2, -17.7, -15.9], "range": [20.2, 17.3, 14.9], "range_without_RPBE": [0.8, 1.2, 1.1]}}}, "in_rev-vdW-DF2": {"apart": {"Al(CH3)2Cl*": "Al to 1 Ni; Cl to 1 Al", "CH3*": "C to 1 Al and 1 Ni"}, "along_the_path": {"before": {"eV_against_the_top_on_the_structures_mesh": -0.47, "parting_Al1–C6_Å": 2.0, "bonded": "Al to 1 Al and 1 Ni; Cl to 1 Al"}, "top": {"eV_against_the_top_on_the_structures_mesh": 0.0, "parting_Al1–C6_Å": 3.15, "bonded": "Al to 1 Al and 1 Ni; C to 1 Al; Cl to 1 Al"}, "after": {"eV_against_the_top_on_the_structures_mesh": -0.03, "parting_Al1–C6_Å": 3.69, "bonded": "Al to 2 Al and 2 Ni; C to 1 Al; Cl to 1 Al"}}, "at_the_top": {"bonds_to_the_slab_Å": {"Al1–Ni(s)": [2.27], "Al1–Al(s)": [2.93], "C6–Al(s)": [2.07], "Cl10–Al(s)": [2.46]}, "own_bonds_Å": {"Al1–C2": 1.98, "Al1–Cl10": 2.33}, "bader_charge_e": -0.39, "bader_charges_e": {"Al1": 1.88, "C2": -0.69, "C6": -0.66, "Cl10": -0.86}, "work_function_eV": {"the_layer_alone": 3.18, "with_it": 3.24}, "wavenumbers_cm-1": "30 92 102 112 116 143 153 169 207 220 263 301 405 592 607 610 624 679 1117 1161 1384 1394 1402 1404 2896 2938 2964 3004 3013 3027", "to_the_nearest_spectators_Å": ["H4–H(l) 2.30", "Al1–H(l) 2.93", "Al1–O(l) 3.23"], "structure_Å": "Al1 0.00 0.00 1.76; C2 -0.55 0.30 3.64; H3 -1.60 0.02 3.79; H4 -0.42 1.33 3.98; H5 0.07 -0.35 4.28; C6 -0.99 -2.98 2.02; H7 -1.42 -3.99 2.10; H8 -1.75 -2.27 2.42; H9 -0.09 -2.94 2.65; Cl10 1.93 -1.24 2.20; Al(s) 1.89 -0.99 -0.25; Ni(s) -0.50 -0.09 -0.45; Al(s) -0.59 -2.60 0.03; H(l) 0.29 3.51 3.78; H(l) 1.92 1.85 2.96; O(l) -3.15 0.68 1.73"}}, "notes": ["Some of the clean face's values are from a cell of another width.", "In RPBE the reactant lies above the free molecule at this structure, so barriers and rates from that state mean little there."], "doubts": ["Some of these results are doubtful; see the notes after them."], "notes_on_the_results": {"doubts": ["On a rigid slab the saddle has no imaginary mode, so its lowest one is left out of the rates."]}, "run_times": ["a search for a fragment's layers with the learned potential PET-MAD (224 atoms): 5,037 s on 16 vCPUs (AMD EPYC).", "anneals by molecular dynamics, and relaxations with a learned potential, and not DFT (168 atoms): 86 s on one shared H100.", "relaxations with a learned potential, and not DFT (168 atoms): 3 s on one shared H100.", "rev-vdW-DF2 relaxation of a slab in our DFT code, 4 runs (168 atoms): 335 to 505 s each on 16 vCPUs (AMD EPYC).", "rev-vdW-DF2 single point on a slab in our DFT code, with a search for lower electronic states, 4 runs (168 to 178 atoms): 97 to 1,353 s each on 16 vCPUs (AMD EPYC, Intel Xeon).", "a search for a fragment's poses with the learned potential PET-MAD (122 atoms): 1,490 s on 16 vCPUs (Intel Xeon).", "a search for a step's saddles with the learned potential PET-MAD, 3 runs (122 to 178 atoms): 750 to 3,271 s each on 16 vCPUs (AMD EPYC, Intel Xeon).", "a search for a fragment's poses among spectators with the learned potential PET-MAD (178 atoms): 2,925 s on 16 vCPUs (AMD EPYC).", "rev-vdW-DF2 search for a saddle and its ends in our DFT code, with the learned potential PET-MAD choosing the steps, 2 runs (178 atoms): 4,932 to 4,987 s each on 16 vCPUs (AMD EPYC, Intel Xeon).", "r²SCAN+rVV10 single point on a slab in our DFT code, with a search for lower electronic states, 2 runs (168 to 178 atoms): 373 to 484 s each on 16 vCPUs (AMD EPYC, Intel Xeon).", "optB88-vdW single point on a slab in our DFT code, with a search for lower electronic states, 2 runs (168 to 178 atoms): 99 to 328 s each on 16 vCPUs (AMD EPYC, Intel Xeon).", "RPBE single point on a slab in our DFT code, with a search for lower electronic states, 2 runs (168 to 178 atoms): 62 to 181 s each on 16 vCPUs (AMD EPYC, Intel Xeon).", "rev-vdW-DF2 force constants of an adsorbate by finite differences in our DFT code, 2 runs (178 atoms): 815 to 1,462 s each on 16 vCPUs (AMD EPYC)."]}